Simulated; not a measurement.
{"property": "binding energies and charge levels of a defect pair", "host": "wurtzite GaN", "formula": "GaN", "space_group": "P6_3mc", "defect": "Fe on a site of Ga next to Li on a site of Ga", "symbol": "Fe_Ga–Li_Ga", "method": "The defects' values and the gaps are calculated by DFT, and not measured. The main ones are the hybrid HSE06's, with r²SCAN's beside them where those were obtained. The program is the DFT code, a plane-wave PAW code, at 420 eV, with one mean-value k-point in each supercell. In every functional the cell is held at r²SCAN's lattice, and the host's sites and the distances between them are r²SCAN's. At each charge r²SCAN relaxed many starts in the small cell (sites, bonds made or broken, spins and random moves), and the best of those in the main cell. HSE06 then relaxed the best few at the charges that might be stable, with further starts where a carrier might settle on one atom. Charged cells have Kumagai and Oba's correction (Phys. Rev. B 89, 195205), by our own code, with the static permittivity. Band edges are the perfect crystal's in the same functional, a hybrid's from a coarse mesh plus r²SCAN's change to a fine one, and they aren't shifted to the measured gap. As a check of the size, r²SCAN's lowest structures were relaxed again in the large cell. There is no spin–orbit coupling, dispersion term or vibrational energy. Each run's spin is collinear and fixed. Open shells with no net spin were tried only on dangling bonds in a covalent crystal, or where some moments had turned over by themselves. Holes on separate anions were mostly tried only with parallel spins, so their net spin is undecided.", "known_error": "Against 60 measured levels of pairs, most of them in Si and none a deep one in an oxide, this method's HSE06 missed by 0.09 eV on average and by at most 0.42, so close levels or spins may be in the wrong order, and 14 of the 60 came out metastable or at or beyond a band's edge. Against 18 measured binding energies HSE06 missed by 0.21 eV on average and by at most 0.74, nearly always binding too strongly. Other functionals' values weren't checked against measurements. Levels in wide-gap oxides and nitrides are probably less sure, since they move with the share of exact exchange. The large cell moved about 95% of r²SCAN's levels and bindings by 0.09 eV or less, though it tends to move a layered host's further. Searching 61 defects again, with three times the random moves, found a lower state in HSE06 for 5 of them, by 0.2 to 0.5 eV, and at 7 of 183 stable charges.", "definitions": "The two parts are nearest neighbours of their kinds of site, and an interstitial lies beside its partner or on an atom beside it. A binding energy is the separate parts' energy less the pair's, so it's positive where they attract. At a fixed charge the parts share it in the cheapest way that their counted states allow, which may leave a hole (h⁺) or an electron (e⁻) to the crystal. At a given Fermi level each has its own stable charge, and electrons come and go at that level. A neutral defect is the lowest of its neutral state and its charged ones with their carriers given to the crystal, at the band's edge or self-trapped. Each charge has the lowest sites, shape and spin that were found for it, so a level may join states on unlike sites. Levels are thermodynamic. Stable charges, structures and unlabelled values are HSE06's. A level at or just beyond an edge is of a localised state, and may lie inside the real gap, above all where HSE06's is too narrow. Another functional's values are for the same charges, from its own valence band, and may lie outside its own gap. They're left out where no such state was obtained in it, or its lowest isn't counted. A state isn't counted if a carrier has over 30% of its weight spread on the far half of the atoms, so shallow, hydrogen-like levels are missing, and such a donor or acceptor shows as charged across the gap. Nor is one in which the host breaks down at an extreme charge, by joining its anions with more holes than the parts bring or by further atoms leaving their sites, though most that have a milder charge's shape do count, as do most pairs with v_O at +2. Such states weren't searched in full. A state's energy is its cell's less the perfect cell's, with its electrons exchanged at the valence band's top and no reservoir for its atoms. Its nearest atoms are in Å from its middle. An atom's moment is the spin in its share of the cell, which can be a neighbour's dangling bond's. A small v is a vacancy.", "notes_with_values_in_HSE06_unless_they_name_another_method": ["Some of these results are doubtful; see the notes after them."], "band_gap_eV": {"HSE06": 3.2, "r2SCAN": 2.35}, "binding_energies": {"at_fixed_charge": [{"reaction": "Fe_Ga(0) + Li_Ga(+1) → Fe_Ga–Li_Ga(+1)", "binding_eV": {"HSE06": 0.41, "r2SCAN": 0.99, "r2SCAN_in_the_large_cell": 0.92}}, {"reaction": "Fe_Ga(0) + Li_Ga(0) → Fe_Ga–Li_Ga(0)", "binding_eV": {"HSE06": 0.32, "r2SCAN": 0.71, "r2SCAN_in_the_large_cell": 0.71}}, {"reaction": "Fe_Ga(0) + Li_Ga(-1) → Fe_Ga–Li_Ga(-1)", "binding_eV": {"HSE06": 0.26, "r2SCAN": 0.56, "r2SCAN_in_the_large_cell": 0.54}}, {"reaction": "Fe_Ga(0) + Li_Ga(-2) → Fe_Ga–Li_Ga(-2)", "binding_eV": {"HSE06": 0.09, "r2SCAN": 0.1, "r2SCAN_in_the_large_cell": 0.1}}], "by_fermi_level_in_HSE06": [{"fermi_level": "the valence band's top", "reaction": "Fe_Ga(0) + Li_Ga(+1) → Fe_Ga–Li_Ga(+1)", "doubt": "Undecided, since in HSE06 it would move by -0.7 eV with the rearranged states that aren't counted.", "binding_eV": {"HSE06": 0.41}}, {"fermi_level": "mid-gap", "reaction": "Fe_Ga(0) + Li_Ga(-2) → Fe_Ga–Li_Ga(-2)", "binding_eV": {"HSE06": 0.09}}, {"fermi_level": "the conduction band's bottom", "reaction": "Fe_Ga(-1) + Li_Ga(-2) → Fe_Ga–Li_Ga(-2) + e⁻", "binding_eV": {"HSE06": -0.35}}], "between_neutral_defects_in_HSE06": {"binding_eV": {"HSE06": 0.32}, "with_their_carriers_in_the_crystal": []}}, "stable_charges_in_HSE06": [1, 0, -1, -2], "charge_transition_levels": [{"transition": "(+1/0)", "above_valence_band_eV": {"HSE06": 0.14, "r2SCAN": 0.14, "r2SCAN_in_the_large_cell": 0.14}, "below_conduction_band_in_HSE06_eV": 3.05}, {"transition": "(0/-1)", "above_valence_band_eV": {"HSE06": 0.64, "r2SCAN": 0.41, "r2SCAN_in_the_large_cell": 0.4}, "below_conduction_band_in_HSE06_eV": 2.55}, {"transition": "(-1/-2)", "above_valence_band_eV": {"HSE06": 1.34, "r2SCAN": 1.19, "r2SCAN_in_the_large_cell": 1.16}, "below_conduction_band_in_HSE06_eV": 1.86}], "parts_alone": {"Fe_Ga": {"stable_charges_in_HSE06": [0, -1], "charge_transition_levels": [{"transition": "(0/-1)", "above_valence_band_eV": {"HSE06": 2.75, "r2SCAN": 2.51, "r2SCAN_in_the_large_cell": 2.51}, "below_conduction_band_in_HSE06_eV": 0.45}]}, "Li_Ga": {"stable_charges_in_HSE06": [1, 0, -1, -2], "charge_transition_levels": [{"transition": "(+1/0)", "above_valence_band_eV": {"HSE06": 0.05, "r2SCAN": -0.15, "r2SCAN_in_the_large_cell": -0.08}, "below_conduction_band_in_HSE06_eV": 3.15}, {"transition": "(0/-1)", "above_valence_band_eV": {"HSE06": 0.59, "r2SCAN": 0.26, "r2SCAN_in_the_large_cell": 0.24}, "below_conduction_band_in_HSE06_eV": 2.61}, {"transition": "(-1/-2)", "above_valence_band_eV": {"HSE06": 1.17, "r2SCAN": 0.72, "r2SCAN_in_the_large_cell": 0.72}, "below_conduction_band_in_HSE06_eV": 2.03}]}}, "states": [{"method": "HSE06", "charge": 3, "stable_for_fermi_levels_eV": null, "net_spin_μB": 4, "structure": "One Li lies on a 4-fold site of Ga, with 4 N at 1.91 to 2.21 Å. One Fe lies on a 4-fold site of Ga, with 4 N at 1.69 to 1.79 Å. Those two atoms are 3.11 Å apart. Its largest moments, in μB, are 2.11 on Fe, 0.77 on N, 0.76 on N and 0.10 on Li.", "energy_eV": {"HSE06": 2889.128}, "of_which_Kumagai_Oba_correction_eV": 1.113}, {"method": "HSE06", "charge": 2, "stable_for_fermi_levels_eV": null, "net_spin_μB": 3, "structure": "One Fe lies on a 4-fold site of Ga, with 4 N at 1.68 to 1.80 Å. One Li lies on a 4-fold site of Ga, with 4 N at 1.92 to 2.39 Å. Those two atoms are 3.08 Å apart. Its largest moments, in μB, are 2.10 on Fe and 0.78 on N.", "energy_eV": {"HSE06": 2888.562}, "of_which_Kumagai_Oba_correction_eV": 0.421}, {"method": "HSE06", "charge": 1, "stable_for_fermi_levels_eV": [0.0, 0.14], "net_spin_μB": 6, "structure": "One Fe lies on a 4-fold site of Ga, with 4 N at 1.83 to 1.95 Å. One Li lies on a 4-fold site of Ga, with 4 N at 1.97 to 2.20 Å. Those two atoms are 3.09 Å apart. Its largest moments, in μB, are 3.74 on Fe, 0.76 on N, 0.76 on N, -0.21 on N, 0.17 on N and 0.11 on N.", "energy_eV": {"HSE06": 2888.277}, "of_which_Kumagai_Oba_correction_eV": 0.082, "nearest_atoms": ["Fe 0.00 -0.88 -1.27", "Li 0.00 0.88 1.27", "N 0.00 -1.03 0.55", "N 1.59 -1.78 -1.88", "N -1.59 -1.78 -1.88", "N 0.00 0.96 -1.93", "N 0.00 0.97 3.24", "N 1.77 1.99 0.60", "N -1.77 1.99 0.60"], "next_state_found": {"method": "HSE06", "higher_by_eV": {"HSE06": 0.11}, "net_spin_μB": 4, "structure": "One Li lies on a 4-fold site of Ga, with 4 N at 1.93 to 2.41 Å. One Fe lies on a 4-fold site of Ga, with 4 N at 1.75 to 1.88 Å. Those two atoms are 3.03 Å apart. Its largest moments, in μB, are 3.12 on Fe, 0.78 on N and -0.14 on N."}}, {"method": "HSE06", "charge": 0, "stable_for_fermi_levels_eV": [0.14, 0.64], "net_spin_μB": 5, "structure": "One Fe lies on a 4-fold site of Ga, with 4 N at 1.84 to 1.95 Å. One Li lies on a 4-fold site of Ga, with 4 N at 1.92 to 2.30 Å. Those two atoms are 3.16 Å apart. Its largest moments, in μB, are 3.82 on Fe, 0.78 on N, -0.30 on N, 0.16 on N, 0.12 on N and 0.11 on N.", "energy_eV": {"HSE06": 2888.421}, "of_which_Kumagai_Oba_correction_eV": 0, "nearest_atoms": ["Fe -0.75 0.51 -1.30", "Li 0.75 -0.51 1.30", "N -0.92 0.62 0.53", "N 0.83 -2.30 0.60", "N 0.82 -0.40 -1.97", "N -2.35 -0.40 -1.93", "N -0.76 2.35 -1.93", "N 0.82 -0.38 3.26", "N 2.61 0.63 0.56"], "next_state_found": {"method": "HSE06", "higher_by_eV": {"HSE06": 0.01}, "net_spin_μB": 3, "structure": "One Li lies on a 4-fold site of Ga, with 4 N at 1.93 to 2.30 Å. One Fe lies on a 4-fold site of Ga, with 4 N at 1.84 to 1.96 Å. Those two atoms are 3.20 Å apart. Its largest moments, in μB, are 3.82 on Fe, -0.77 on N, -0.31 on N, 0.18 on N and 0.17 on N. With opposed moments it may be a broken-symmetry stand-in, in which case the true spin state and the gaps to other spins may differ."}}, {"method": "HSE06", "charge": -1, "stable_for_fermi_levels_eV": [0.64, 1.34], "net_spin_μB": 4, "structure": "One Fe lies on a 4-fold site of Ga, with 4 N at 1.86 to 1.96 Å. One Li lies on a 4-fold site of Ga, with 4 N at 1.97 to 2.33 Å. Those two atoms are 3.26 Å apart. Its largest moments, in μB, are 3.91 on Fe, -0.42 on N, 0.15 on N, 0.13 on N and 0.13 on N. With opposed moments it may be a broken-symmetry stand-in, in which case the true spin state and the gaps to other spins may differ.", "energy_eV": {"HSE06": 2889.064}, "of_which_Kumagai_Oba_correction_eV": 0.242, "nearest_atoms": ["Fe -0.85 0.49 -1.30", "Li 0.85 -0.49 1.30", "N -1.06 0.61 0.54", "N 0.72 -0.41 -1.97", "N -2.46 -0.42 -1.94", "N -0.87 2.34 -1.94", "N 0.71 -2.33 0.61", "N 2.37 0.55 0.61", "N 0.70 -0.40 3.29"], "next_state_found": {"method": "HSE06", "higher_by_eV": {"HSE06": 0.05}, "net_spin_μB": 4, "structure": "One Fe lies on a 4-fold site of Ga, with 4 N at 1.87 to 1.96 Å. One Li lies on a 4-fold site of Ga, with 4 N at 1.96 to 2.35 Å. Those two atoms are 3.30 Å apart. Its largest moments, in μB, are 3.95 on Fe, -0.45 on N, 0.18 on N and 0.18 on N. With opposed moments it may be a broken-symmetry stand-in, in which case the true spin state and the gaps to other spins may differ."}}, {"method": "HSE06", "charge": -2, "stable_for_fermi_levels_eV": [1.34, 3.2], "net_spin_μB": 5, "structure": "One Fe lies on a 4-fold site of Ga, with 4 N at 1.88 to 2.02 Å. One Li lies on a 4-fold site of Ga, with 4 N at 2.03 to 2.08 Å. Those two atoms are 3.13 Å apart. Its largest moments, in μB, are 4.10 on Fe, 0.25 on N, 0.14 on N, 0.14 on N and 0.14 on N.", "energy_eV": {"HSE06": 2890.405}, "of_which_Kumagai_Oba_correction_eV": 0.82, "nearest_atoms": ["Fe -0.78 0.45 1.28", "Li 0.78 -0.45 -1.28", "N 0.79 -0.46 0.80", "N -0.80 2.34 0.67", "N -2.43 -0.47 0.67", "N -0.82 0.47 3.30", "N -0.89 0.51 -1.93", "N 2.45 0.51 -1.93", "N 0.79 -2.38 -1.93"]}, {"method": "HSE06", "charge": -3, "stable_for_fermi_levels_eV": null, "net_spin_μB": 4, "structure": "One Fe lies on a 4-fold site of Ga, with 4 N at 1.93 to 2.14 Å. One Li lies on a 4-fold site of Ga, with 4 N at 2.01 to 2.06 Å. Those two atoms are 3.05 Å apart. Its largest moments, in μB, are 3.59 on Fe and 0.11 on N.", "energy_eV": {"HSE06": 2894.132}, "of_which_Kumagai_Oba_correction_eV": 1.739}], "search": {"charges_tried": [-4, -3, -2, -1, 0, 1, 2, 3, 4], "r2SCAN_relaxations_in_the_small_cell": 494, "r2SCAN_relaxations_in_the_main_cell": 62, "HSE06_relaxations": 43}, "host_crystal": {"lattice": "relaxed in r²SCAN", "primitive_cell_Å": ["3.1830 0.0000 0.0000", "-1.5915 2.7566 0.0000", "0.0000 0.0000 5.1833"], "atoms_Å": ["Ga 0.0000 1.8377 0.0001", "Ga 1.5915 0.9189 2.5917", "N 0.0000 1.8377 1.9530", "N 1.5915 0.9189 4.5447"], "static_permittivity_in_r2SCAN_xx_yy_zz": [9.6, 9.6, 10.6], "supercells": {"small": {"atoms": 72, "nearest_image_Å": 9.9}, "main": {"atoms": 156, "nearest_image_Å": 12.6, "matrix": [[3, -1, 1], [-2, -3, 2], [1, -2, -2]], "k_point": [0.23, 0.27, 0.25]}, "large": {"atoms": 312, "nearest_image_Å": 16.4}}}, "notes_on_the_results": {"notes_with_values_in_HSE06_unless_they_name_another_method": ["Fe_Ga–Li_Ga(0) has another spin within 0.1 eV, so its spin is undecided.", "Li_Ga(+1) has another spin within 0.1 eV, so its spin is undecided.", "Li_Ga(+3) has a state in which atoms of the host have joined or left their sites to take the further holes, which isn't counted. It would lie under the less positive charges for a Fermi level below 0.22 eV.", "Li_Ga(+4) has a state in which atoms of the host have joined or left their sites to take the further holes, which isn't counted. It would lie under the less positive charges for a Fermi level below 0.18 eV."]}, "run_times": ["search of many r²SCAN relaxations, four at a time, in the small cell, 12 runs (72 atoms): 656 to 2,655 s each on 16 vCPUs (AMD EPYC, Intel Xeon).", "r²SCAN relaxation, in the main cell, 67 runs: 49 to 430 s each on 8 vCPUs (AMD EPYC, Intel Xeon).", "HSE06 band edges, in the primitive cell (4 atoms): 11 s on 32 vCPUs (AMD EPYC).", "r²SCAN band edges, in the primitive cell, 2 runs (4 atoms): 6 to 9 s each on 32 vCPUs (AMD EPYC).", "HSE06 relaxation, in the main cell, 44 runs: 6 to 25 s each on one H100.", "r²SCAN relaxation, in the large cell: 58 s on 32 vCPUs (AMD EPYC).", "r²SCAN relaxation, in the large cell, 4 runs: 9 to 11 s each on one H100."]}